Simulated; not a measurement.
{"formula": "AsSe5", "space_group": "Cm", "property": "Bader charges", "method": {"name": "r²SCAN+rVV10, with Bader's analysis of the density", "program": "our DFT code", "known_error": "In our tests on over 100 crystals, our DFT code's and VASP's mean charges of an element differed by 0.01 e in the median, and by about 0.3 e at most, in perchlorates, where our DFT code's match a calculation with all the electrons."}, "notes": ["Sites are numbered by element in the order of the structure's list, and are given only where an element's atoms differ by 0.05 e or more.", "A Bader charge is not an oxidation state: in a salt it's usually smaller, and in an alloy it also counts how the atoms share the space.", "Our own script averages the atoms' charges, and gives any maximum of the density on a bond between two like atoms of a non-metal or metalloid to those atoms.", "Electrons between the atoms, as in an electride, count as an atom's unless the density has a maximum there."], "structure": {"cell": {"a": 12.723, "b": 3.59, "c": 7.722, "beta": 123.43}, "sites": [["As", "2a", 0, 0, 0], ["Se", "2a", 0.1603, 0, 0.9146], ["Se", "2a", 0.3661, 0, 0.7523], ["Se", "2a", 0.4876, 0, 0.4335], ["Se", "2a", 0.6358, 0, 0.3472], ["Se", "2a", 0.8199, 0, 0.1786]], "relaxed_in": "r²SCAN+rVV10", "starting_structure": "a calculated one from the Alexandria database"}, "values": {"mean_charges_e": {"As": 0.56, "Se": -0.11}, "charges_of_unlike_sites_e": {"Se1": -0.17, "Se2": -0.33, "Se3": -0.02, "Se4": -0.13, "Se5": 0.09}, "mean_basin_volumes_Å3": {"As": 18.0, "Se": 25.8}}, "ground_state": {"method": "r²SCAN+rVV10", "program": "our DFT code", "energy_above_hull_meV_per_atom": 87, "magnetic_order": "none"}, "run_times": {"this_property": ["Our DFT code, r²SCAN+rVV10 single point with Bader charges (6 atoms, 675 k-points): 15 s on 16 vCPUs (AMD EPYC)."]}}